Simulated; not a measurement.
{"formula": "C28H36N2O4S2", "space_group": "P-1", "property": "Bader charges", "method": {"name": "r²SCAN+rVV10, with Bader's analysis of the density", "program": "our DFT code", "known_error": "In our tests on over 100 crystals, our DFT code's and VASP's mean charges of an element differed by 0.01 e in the median, and by about 0.3 e at most, in perchlorates, where our DFT code's match a calculation with all the electrons."}, "notes": ["Sites are numbered by element in the order of the structure's list, and are given only where an element's atoms differ by 0.05 e or more.", "A Bader charge is not an oxidation state: in a salt it's usually smaller, and in an alloy it also counts how the atoms share the space.", "Our own script averages the atoms' charges, and gives any maximum of the density on a bond between two like atoms of a non-metal or metalloid to those atoms.", "The remaining notes are on the crystal's structure and ground state.", "In a crystal of molecules, the gap in r²SCAN+rVV10 was typically 35 to 45% narrower than by G₀W₀ in our tests."], "structure": {"cell": {"a": 4.827, "b": 8.577, "c": 16.007, "alpha": 73.79, "beta": 83.6, "gamma": 75.6}, "sites": [["C", "2i", 0.0122, 0.288, 0.1699], ["C", "2i", 0.0136, 0.8052, 0.8961], ["C", "2i", 0.1572, 0.7092, 0.5354], ["C", "2i", 0.2431, 0.1927, 0.2346], ["C", "2i", 0.2313, 0.7049, 0.9644], ["C", "2i", 0.2539, 0.7945, 0.0322], ["C", "2i", 0.313, 0.7188, 0.4585], ["C", "2i", 0.3539, 0.6367, 0.3874], ["C", "2i", 0.3566, 0.1712, 0.6444], ["C", "2i", 0.3502, 0.3407, 0.7509], ["C", "2i", 0.4604, 0.7721, 0.1752], ["C", "2i", 0.4443, 0.9303, 0.4995], ["C", "2i", 0.4643, 0.6903, 0.102], ["C", "2i", 0.4791, 0.8398, 0.4382], ["H", "2i", 0.0164, 0.6268, 0.5663], ["H", "2i", 0.0548, 0.4101, 0.1352], ["H", "2i", 0.0418, 0.8288, 0.0637], ["H", "2i", 0.0708, 0.9234, 0.8614], ["H", "2i", 0.1966, 0.1612, 0.0712], ["H", "2i", 0.1938, 0.0747, 0.2725], ["H", "2i", 0.1952, 0.6864, 0.7949], ["H", "2i", 0.1741, 0.5858, 0.9974], ["H", "2i", 0.1249, 0.3371, 0.7646], ["H", "2i", 0.2624, 0.264, 0.2799], ["H", "2i", 0.2409, 0.8018, 0.2022], ["H", "2i", 0.3154, 0.9128, 0.0001], ["H", "2i", 0.3192, 0.3363, 0.9279], ["H", "2i", 0.3683, 0.4695, 0.7392], ["H", "2i", 0.4528, 0.1638, 0.2016], ["H", "2i", 0.4104, 0.5687, 0.13], ["H", "2i", 0.4424, 0.6719, 0.9323], ["H", "2i", 0.4748, 0.1089, 0.8494], ["O", "2i", 0.181, 0.096, 0.6854], ["O", "2i", 0.24, 0.5335, 0.3755], ["N", "2i", 0.4403, 0.296, 0.6696], ["S", "2i", 0.2123, 0.8523, 0.584]], "relaxed_in": "r²SCAN+rVV10", "starting_structure": "a measured one from the Crystallography Open Database"}, "values": {"mean_charges_e": {"C": 0.22, "H": 0.01, "O": -1.21, "N": -1.27, "S": 0.37}, "charges_of_unlike_sites_e": {"C1": 0.04, "C2": 0.03, "C3": -0.26, "C4": -0.02, "C5": 0.03, "C6": 0.03, "C7": 0.01, "C8": 1.49, "C9": 1.49, "C10": 0.36, "C11": 0.02, "C12": -0.15, "C13": 0.03, "C14": -0.01, "H1": 0.21, "H2": -0.03, "H3": -0.01, "H4": 0.0, "H5": -0.02, "H6": 0.02, "H7": -0.01, "H8": -0.02, "H9": 0.06, "H10": 0.0, "H11": 0.02, "H12": -0.02, "H13": -0.01, "H14": 0.06, "H15": 0.01, "H16": -0.01, "H17": -0.01, "H18": 0.0}, "mean_basin_volumes_Å3": {"C": 8.5, "H": 6.6, "O": 17.8, "N": 11.1, "S": 22.8}}, "ground_state": {"method": "r²SCAN+rVV10", "program": "our DFT code", "energy_above_hull_meV_per_atom": 130, "magnetic_order": "none"}, "notes_on_the_results": {"notes": ["The remaining notes are on the crystal's structure and ground state.", "Its volume ends 6% smaller than in the measured structure from which it began. The calculation leaves out thermal and zero-point expansion."]}, "run_times": {"this_property": ["Our DFT code, r²SCAN+rVV10 single point with Bader charges (72 atoms, 80 k-points): 43 s on 16 vCPUs (AMD EPYC)."]}}